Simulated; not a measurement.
{"formula": "ZrFeRu2C", "space_group": "P4/mmm", "property": "magnetic ground state among collinear orders", "method": {"name": "r²SCAN", "program": "dft", "known_error": "On metals of V to Ni other than oxides and halides in our tests, it told rightly whether a magnet has a net moment or is an antiferromagnet in 82 of 96, made strong magnets' net moments 14% too large on average, and gave moments to 13 of 22 that have no magnetic order. Its competing phases and elements may have used any of our builds. Put on one zero, their energies agreed within 0.13 meV per atom in nine of ten, but about one magnetic run in fifty ended in another state."}, "notes": ["The moments are spins alone, and a site's is that within a sphere whose radius is about 0.4 of its atom's shortest bond.", "r²SCAN puts the magnetic metals Cr, Fe and Co too low in energy beside many of their compounds, so one that has been made can seem unstable, most of all where that element is among its competing phases.", "Plain r²SCAN's moments in the antiferromagnetic metals that we tested were about right where the measured ones are large, but 1 to 2 μB too high where those are about 2 μB or less. Plain r²SCAN also gives moments, small or large, to many metals that have no magnetic order."], "caution": "Some of these results are doubtful; see the notes after them.", "values": {"magnetic_order": "antiferromagnetic", "kind_of_order_is_decided_in_this_method": true, "net_moment_μB_per_formula_unit": 0.0, "site_moments_μB": {"Fe": [1.92, -1.92], "C": [0.03, -0.03]}, "list_of_orders": [{"order": "the ground state's order (spins opposed in none of the Fe–Fe pairs at 3.93 Å and all at 4.08 Å)", "energy_meV_per_magnetic_atom": -202}, {"order": "spins opposed in all of the Fe–Fe pairs at 3.93 Å and none at 4.08 Å", "energy_meV_per_magnetic_atom": -153}, {"order": "spins opposed in none of the Fe–Fe pairs at 3.93 Å and half at 4.08 Å", "energy_meV_per_magnetic_atom": -90}, {"order": "spins opposed in all of the Fe–Fe pairs at 3.93 Å and half at 4.08 Å", "energy_meV_per_magnetic_atom": -25}, {"order": "parallel spins", "energy_meV_per_magnetic_atom": 0}]}, "structure": {"cell": {"a": 4.087, "c": 3.898}, "sites": [["Zr", "1a", 0, 0, 0], ["Fe", "1c", 0.5, 0.5, 0], ["Ru", "2e", 0, 0.5, 0.5], ["C", "1d", 0.5, 0.5, 0.5]], "relaxed_in": "r²SCAN", "starting_structure": "a calculated one from the Alexandria database"}, "ground_state": {"method": "r²SCAN", "program": "dft", "energy_above_hull_meV_per_atom": 127}, "notes_on_the_results": {"notes": ["By their coarse meshes of k-points, the list's energies can be several meV off.", "Spins are parallel out to 3.90 Å, and opposed in all of the Fe–Fe pairs at 4.09 Å and in all at 5.65 Å. The spins form alternating (110) layers, 2.9 Å apart.", "This is the lowest state found from 11 collinear starts. The list's distances and energies, per Fe, are from rougher runs with fewer k-points, on the structure relaxed from parallel spins. With the two compared states relaxed and with the full k-points, this state lies 203 meV per Fe below parallel spins. The list leaves out further states, from +24 up."]}}